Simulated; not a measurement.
{"formula": "Cu2SiS3", "space_group": "Cmc2_1", "property": "point defect", "of": {"defect": "F on S's site", "site": ["S", "4a", 0, 0.3448, 0.8429]}, "method": {"name": "r²SCAN supercell at one k-point, searched from several starting structures in PBEsol, corrected for its size, and set against HSE06's band edges, with the energies of the states that are stable or nearly so from a larger supercell of 144 atoms", "program": "VASP 6.6.1, with our DFT code for the band edges and the permittivity, and pydefect 0.10.1 for the correction", "known_error": "Twenty donors' levels were 0.15 eV from measured ones on average, but the seven deeper than 0.1 eV were 0.4 off and the worst 1.4; formation energies were 0.5 eV off for Schottky and Frenkel pairs, nearly all in halides, and a like calculation of neutral oxygen vacancies was 0.8 eV off; those tests had no larger supercell."}, "notes": ["F₂ is taken as no richer than at 1000 K and 1 bar, and all else is at 0 K.", "The remaining notes are on the crystal's structure and ground state.", "r²SCAN puts Cu's and Ag's filled d levels too high, so such a compound's gap is typically 0.6 to 1.1 eV too narrow, and can close."], "caution": "Some of these results are doubtful; see the notes after them.", "values": {"host_band_gap_eV": 2.39, "stable_charges": [1, 0, -1], "transition_levels": [{"charges": "+1/0", "above_valence_band_eV": 0.76, "below_conduction_band_eV": 1.63}, {"charges": "0/-1", "above_valence_band_eV": 0.76, "below_conduction_band_eV": 1.63}], "formation_energy_with_fermi_level_at_valence_band_top_eV": {"+1": 1.33, "0": 2.09, "-1": 2.85}, "formation_energy_with_fermi_level_in_mid_gap_eV": 1.66, "growth_for_these_energies": {"favours_the_defect": "most", "chemical_potentials_from_elements_at_0_K_eV": {"F": -4.16, "S": -1.0}, "in_equilibrium_with": ["the phases into which the crystal would decompose, in its place", "solid Cu₄Si from our own calculations", "solid Cu₅Si₂S₇ (structure by analogy)", "solid SiF₄ from the Materials Project"]}, "unpaired_electrons": {"+1": 0, "0": 1, "-1": 0}}, "structure": {"cell": {"a": 10.912, "b": 6.351, "c": 6.043}, "sites": [["Cu", "8b", 0.1614, 0.1638, 0], ["Si", "4a", 0, 0.3309, 0.471], ["S", "4a", 0, 0.3448, 0.8429], ["S", "8b", 0.1616, 0.177, 0.375]], "relaxed_in": "r²SCAN", "starting_structure": "a calculated one from the Materials Project"}, "ground_state": {"method": "r²SCAN", "program": "our DFT code", "energy_above_hull_meV_per_atom": 8, "magnetic_order": "none"}, "notes_on_the_results": {"notes": ["Charges from +1 to −1 were calculated, in a supercell of 72 atoms whose images lie 10.9 Å apart. There, at one mean-value k-point, away from Γ, VASP relaxed 24 defect structures with PBEsol, and then, with r²SCAN, the best at each charge that the defect held. A relaxation stops, often at its first step in the second functional, once it is predicted to gain under 4 meV more in the first or 8 meV in the second, and that gain is counted. One that runs out of steps may have up to 50 meV left. The size correction (after Kumagai and Oba) uses a static permittivity of 9.0 to 10.6 by axis. Each of two sites of S had its own search through the charges. The numbers here are for the site S1, on which the defect costs least in r²SCAN, to within 0.05 eV, at a charge of −1.", "Aligned by the mean electrostatic potential, HSE06's valence-band top lies 0.74 eV below r²SCAN's, and its conduction-band bottom 0.09 eV above r²SCAN's, whose gap is 1.56 eV with the supercell's settings. Unless it is said below, a deep level stays put while those edges move, so its depth changes by that edge's shift.", "With r²SCAN, VASP also relaxed the states that are stable or nearly so in a larger supercell, of 144 atoms whose images lie 14.0 Å apart, and corrected them likewise. That changed their energies by +0.02 eV at +1, +0.04 eV at 0 and +0.04 eV at −1. The results include those changes, while the structures, the relaxation that follows a capture and any other state's energy are the first cell's. Counting from the valence-band top, the first cell alone gave (+1/0) at 0.73 eV; (0/−1) at 0.76 eV.", "At a charge of +1, it has 1 Si at 1.63 Å, where S had 2 Si at 2.20 to 2.25 Å and 2 Cu at 2.31 Å (of which 2 Cu are now 3.22 to 3.25 Å away and 1 Si is now 2.80 Å away), and lies 0.7 Å off the site. At a charge of 0, with one unpaired electron and 39% of the atoms' spin on one Si, it has 1 Si at 1.62 Å, where S had 2 Si at 2.20 to 2.25 Å and 2 Cu at 2.31 Å (of which 2 Cu are now 3.12 to 3.15 Å away and 1 Si is now 2.69 Å away), and lies 0.8 Å off the site. At a charge of −1, it has 1 Si at 1.63 Å, where S had 2 Si at 2.20 to 2.25 Å and 2 Cu at 2.31 Å (of which 2 Cu are now 2.72 to 2.82 Å away and 1 Si is now 3.00 Å away), and lies 0.9 Å off the site, and one Si atom has moved 1.0 Å towards the defect's site.", "These energies put the crystal 8 meV per atom above its competing phases of other formulas, which is within the functional's error, so it is taken as level with them, which narrows the chemical potentials' range or fixes them.", "The following capture's numbers are only for information, and aren't settled, since its level may in truth be shallow. At a charge of 0 the defect can capture an electron from the conduction-band bottom, which frees 1.63 eV. The atoms then rearrange, by 12.1 amu^½ Å in mass-weighted distance, and give 1.18 eV to phonons, so the emission peaks at 0.45 eV. Of that relaxation, 0.06 eV is the correction for the cell's size, mostly for the ions' polarisation beyond it. The motion and its forces are only those within the cell. An atom moves by 1.5 Å or more, so that distance is too long if a like site lies nearer. By the forces that set off that motion, the phonons' mean energy is 26 meV, and so the Huang–Rhys factor is 45. That makes the band 0.41 eV wide at half its height in the cold, and 0.61 eV at 300 K. The two states' parabolas cross 0.04 eV up, which is the classical barrier to capture without light. Any error in HSE06's gap passes into these energies.", "The levels on the other site are only for information, and are from r²SCAN's energies in the first supercell, counted from HSE06's valence-band top. On S2 it costs 0.12 eV more in mid-gap, and has (+1/−1) at 1.27 eV.", "The depth of the level (0/−1) is nearly all the valence-band top's move to HSE06's and the size correction, so it may in truth be shallow. The charge 0 is stable by only 0.01 eV, which is within this method's error, so it may not be stable at all. Only the nearest neighbours are listed, so longer bonds may be left out. An element's sites are numbered in the order in which the structure lists them.", "Another form of this crystal is 2 meV per atom lower, so this one may be unstable to a distortion that this supercell can't hold."]}, "run_times": {"this_property": ["Our DFT code, r²SCAN single point (12 atoms, 48 k-points): 7 s on 4 vCPUs (AMD EPYC).", "Our DFT code, HSE06 single point with band energies (12 atoms, 60 k-points, bands at 7 k-points): 1.8 min on 16 vCPUs (AMD EPYC).", "Our DFT code, r²SCAN single point with band energies (12 atoms, 90 k-points, bands at 4 k-points): 15 s on 4 vCPUs (AMD EPYC).", "Our DFT code, r²SCAN DFPT Γ-point phonons, permittivity and Born charges with their ground state (12 atoms, 72 k-points, further k-points of its own for the field's response): 42 s on 16 vCPUs (AMD EPYC).", "pydefect, finite-size charge corrections, 29 runs: 2 to 4 s each on 4 vCPUs, summing to 70 s.", "Its runs, timed or not, include those on the perfect crystal, and any on an element, but not those behind its hull of competing phases."]}}